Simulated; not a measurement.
{"formula": "Sr2ScMoO6", "space_group": "C2/m", "property": "Bader charges", "method": {"name": "r²SCAN+U (U = 2.7 eV on Mo), with Bader's analysis of the density", "program": "our DFT code", "known_error": "In our tests on over 100 crystals, our DFT code's and VASP's mean charges of an element differed by 0.01 e in the median, and by about 0.3 e at most, in perchlorates, where our DFT code's match a calculation with all the electrons."}, "notes": ["Sites are numbered by element in the order of the structure's list, and are given only where an element's atoms differ by 0.05 e or more.", "A Bader charge is not an oxidation state: in a salt it's usually smaller, and in an alloy it also counts how the atoms share the space.", "Our own script averages the atoms' charges, and gives any maximum of the density on a bond between two like atoms of a non-metal or metalloid to those atoms.", "The remaining notes are on the crystal's structure and ground state.", "The gap in r²SCAN+U may be too narrow, but a U on Mo or W can also open a gap in a crystal that is really a metal.", "r²SCAN+U can choose the wrong magnetic order, or give one to a crystal that really has none.", "A U can give moments to a compound with one d electron that really has none, as it does the metal SrVO₃, and VO₂, whose ions really pair."], "caution": "The crystal's structure or ground state is in some doubt; see the notes after the results.", "structure": {"cell": {"a": 9.751, "b": 5.711, "c": 5.735, "beta": 126.01}, "sites": [["Sr", "4i", 0.2494, 0, 0.7417], ["Sc", "2a", 0, 0, 0], ["Mo", "2d", 0, 0.5, 0.5], ["O", "4i", 0.263, 0, 0.2002], ["O", "8j", 0.0342, 0.2542, 0.289]], "relaxed_in": "r²SCAN+U (U = 2.7 eV on Mo)", "starting_structure": "a calculated one from the Alexandria database"}, "values": {"mean_charges_e": {"Sr": 1.63, "Sc": 2.09, "Mo": 2.66, "O": -1.33}, "charges_of_unlike_sites_e": {"O1": -1.3, "O2": -1.35}, "mean_basin_volumes_Å3": {"Sr": 16.1, "Sc": 8.1, "Mo": 9.1, "O": 13.3}}, "ground_state": {"method": "r²SCAN+U", "program": "our DFT code", "energy_above_hull_meV_per_atom": 0, "magnetic_order": "antiferromagnetic"}, "notes_on_the_results": {"notes": ["The remaining notes are on the crystal's structure and ground state.", "In its magnetic order, a distortion strains the crystal by up to 0.3% and shifts atoms by up to 0.06 Å, which is averaged out in the structure that is given."]}, "run_times": {"this_property": ["Our DFT code, r²SCAN+U single point with Bader charges (20 atoms, 192 k-points, spin-polarised): 1.7 min on 16 vCPUs (AMD EPYC)."]}}